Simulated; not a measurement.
{"formula": "Mg12Au2Ga5", "space_group": "C2/m", "property": "plasma frequency and Fermi velocity", "method": {"name": "r²SCAN", "program": "The DFT code and BoltzTraP2 26.3.1", "known_error": "In our tests on 28 metals, its plasma frequencies missed the measured ones by 13% in the median and were mostly too high, most of all in the magnets Fe and FeSn, at 1.7 and 2.6 times the measured."}, "notes": ["The sums over the Fermi surface are at 300 K, without spin–orbit coupling. The plasma frequency is Drude's, unscreened. All electrons are taken to have one mean free path λ, which isn't calculated. Correlations that make electrons heavier are left out."], "caution": "Some of these results are doubtful; see the notes after them.", "values": {"plasma_frequency_eV": 4.11, "rms_fermi_velocity_1e5_m_per_s": 6.35, "resistivity_times_mean_free_path_1e-16_ohm_m2": 19.9, "lowest_plasma_frequency_eV": 3.39, "highest_plasma_frequency_eV": 4.8, "resistivity_times_mean_free_path_along_best_axis_1e-16_ohm_m2": 15.0, "resistivity_times_mean_free_path_along_worst_axis_1e-16_ohm_m2": 27.4}, "structure": {"cell": {"a": 11.528, "b": 9.004, "c": 7.312, "beta": 96.95}, "sites": [["Mg", "4i", 0.1115, 0, 0.1275], ["Mg", "4i", 0.4219, 0, 0.2713], ["Mg", "8j", 0.1107, 0.2723, 0.3761], ["Mg", "8j", 0.1441, 0.1719, 0.7784], ["Au", "4g", 0, 0.2859, 0], ["Ga", "2c", 0, 0, 0.5], ["Ga", "4i", 0.2353, 0, 0.4863], ["Ga", "4i", 0.3372, 0, 0.8934]], "relaxed_in": "r²SCAN", "starting_structure": "a calculated one from the Alexandria database"}, "ground_state": {"method": "r²SCAN", "program": "dft", "energy_above_hull_meV_per_atom": 84, "magnetic_order": "none"}, "notes_on_the_results": {"notes": ["The plasma frequency is 4.80 eV at 2° from [10−1], 4.01 at 27° from [101] and 3.39 along b, with a root mean square of 4.11. On their own k-mesh, these sums have 0.32 states per eV and atom at the Fermi level.", "The resistivity times λ is 15.0 × 10⁻¹⁶ Ω m² at 4° from [10−1], 21.3 at 22° from [101] and 27.4 along b, with a harmonic mean of 19.9.", "A check of the slopes at some points suggests that the interpolation makes the plasma frequency about 3% too low."]}, "run_times": {"this_property": ["r²SCAN single point with band energies, 19 runs (19 atoms, 147 k-points): from 13 s (bands at 72 k-points) to 2.8 min (bands at 1,485 k-points) on 16 vCPUs, summing to 29 min.", "BoltzTraP2, band interpolation and Boltzmann transport, 4 runs (19 atoms, 7 bands): from 3 s (72 irreducible k-points) to 9 s (1,207 irreducible k-points) on 4 vCPUs (AMD EPYC), summing to 21 s.", "BoltzTraP2, band interpolation and Boltzmann transport, 2 runs (19 atoms, 7 bands): 37 s (3,524 irreducible k-points) and 4.8 min (10,394 irreducible k-points) on 32 vCPUs.", "Together these used 11 vCPU-hours."]}}